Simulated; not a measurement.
{"formula": "La3AlSe6", "space_group": "Cmc2_1", "property": "infrared spectrum", "method": {"name": "r²SCAN+rVV10, from the harmonic vibrations at Γ and the Born charges, with the response to a field in r²SCAN", "program": "dft", "known_error": "In our tests of r²SCAN on 200 measured infrared and Raman lines of 41 crystals, half of the frequencies were within 1.6% and nine in ten within 7%, soft ones worst, but no intensity was compared with a measurement."}, "notes": ["By symmetry, the optical modes are 13A2, seen in Raman spectra alone; and 16A1 + 12B1 + 16B2, seen in both Raman and infrared spectra.", "Only a few kinds of bond are examined in naming a mode's motion, so it may also stretch others.", "The lines are at their harmonic, transverse frequencies. Stability away from Γ wasn't calculated. Intensities are areas, averaged over directions and for a mole of the formula as it's written. A relative one has the largest as 100, and is null where symmetry forbids the line. Brackets give the direction of the field that is absorbed. Only the main shares of the kinetic energy are given.", "The remaining notes are on the crystal's structure and ground state.", "The gap in r²SCAN+rVV10 is typically 20 to 30% too narrow, by our tests."], "values": {"infrared_active_lines": 44, "strongest_line_cm-1": 362, "its_intensity_km_per_mol": 429, "total_intensity_km_per_mol": 3065, "highest_polar_longitudinal_frequency_cm-1": 381, "lines": [{"frequency_cm-1": 54, "symmetry": "A1 (∥ c)", "relative_intensity": 0, "raman_active": true, "kinetic_energy": "La 51%, Se 49%"}, {"frequency_cm-1": 55, "symmetry": "A2", "relative_intensity": null, "raman_active": true, "kinetic_energy": "La 51%, Se 46%"}, {"frequency_cm-1": 57, "symmetry": "B1 (∥ a)", "relative_intensity": 0, "raman_active": true, "kinetic_energy": "La 63%, Se 37%"}, {"frequency_cm-1": 64, "symmetry": "B2 (∥ b)", "relative_intensity": 0, "raman_active": true, "kinetic_energy": "La 57%, Se 41%"}, {"frequency_cm-1": 65, "symmetry": "A2", "relative_intensity": null, "raman_active": true, "kinetic_energy": "La 61%, Se 39%"}, {"frequency_cm-1": 69, "symmetry": "A1 (∥ c)", "relative_intensity": 0, "raman_active": true, "kinetic_energy": "La 49%, Se 49%"}, {"frequency_cm-1": 69, "symmetry": "B1 (∥ a)", "relative_intensity": 0, "raman_active": true, "kinetic_energy": "La 65%, Se 33%"}, {"frequency_cm-1": 78, "symmetry": "A2", "relative_intensity": null, "raman_active": true, "kinetic_energy": "Se 59%, La 32%"}, {"frequency_cm-1": 82, "symmetry": "B2 (∥ b)", "relative_intensity": 0, "raman_active": true, "kinetic_energy": "La 72%, Se 28%"}, {"frequency_cm-1": 84, "symmetry": "A2", "relative_intensity": null, "raman_active": true, "kinetic_energy": "La 60%, Se 40%"}, {"frequency_cm-1": 85, "symmetry": "A1 (∥ c)", "relative_intensity": 3, "raman_active": true, "kinetic_energy": "Se 61%, La 31%"}, {"frequency_cm-1": 86, "symmetry": "B2 (∥ b)", "relative_intensity": 2, "raman_active": true, "kinetic_energy": "Se 62%, La 29%", "motion": "shifts AlSe₄ groups"}, {"frequency_cm-1": 88, "symmetry": "B1 (∥ a)", "relative_intensity": 13, "raman_active": true, "kinetic_energy": "Se 73%, La 19%"}, {"frequency_cm-1": 90, "symmetry": "A1 (∥ c)", "relative_intensity": 8, "raman_active": true, "kinetic_energy": "Se 64%, La 31%"}, {"frequency_cm-1": 95, "symmetry": "B2 (∥ b)", "relative_intensity": 5, "raman_active": true, "kinetic_energy": "Se 55%, La 44%"}, {"frequency_cm-1": 104, "symmetry": "A2", "relative_intensity": null, "raman_active": true, "kinetic_energy": "La 56%, Se 42%", "motion": "stretches La–Se"}, {"frequency_cm-1": 105, "symmetry": "B1 (∥ a)", "relative_intensity": 0, "raman_active": true, "kinetic_energy": "Se 91%", "motion": "turns AlSe₄ groups"}, {"frequency_cm-1": 108, "symmetry": "B2 (∥ b)", "relative_intensity": 9, "raman_active": true, "kinetic_energy": "Se 65%, La 26%"}, {"frequency_cm-1": 109, "symmetry": "A1 (∥ c)", "relative_intensity": 0, "raman_active": true, "kinetic_energy": "Se 88%", "motion": "turns AlSe₄ groups"}, {"frequency_cm-1": 109, "symmetry": "B1 (∥ a)", "relative_intensity": 11, "raman_active": true, "kinetic_energy": "Se 91%"}, {"frequency_cm-1": 110, "symmetry": "A2", "relative_intensity": null, "raman_active": true, "kinetic_energy": "Se 79%, La 19%", "motion": "turns AlSe₄ groups"}, {"frequency_cm-1": 110, "symmetry": "A1 (∥ c)", "relative_intensity": 0, "raman_active": true, "kinetic_energy": "Se 58%, La 40%"}, {"frequency_cm-1": 116, "symmetry": "A2", "relative_intensity": null, "raman_active": true, "kinetic_energy": "Se 84%, La 16%", "motion": "turns AlSe₄ groups"}, {"frequency_cm-1": 120, "symmetry": "B1 (∥ a)", "relative_intensity": 0, "raman_active": true, "kinetic_energy": "Se 93%", "motion": "bends AlSe₄ groups"}, {"frequency_cm-1": 126, "symmetry": "A1 (∥ c)", "relative_intensity": 4, "raman_active": true, "kinetic_energy": "Se 64%, La 33%", "motion": "stretches La–Se"}, {"frequency_cm-1": 131, "symmetry": "A2", "relative_intensity": null, "raman_active": true, "kinetic_energy": "Se 97%"}, {"frequency_cm-1": 135, "symmetry": "B1 (∥ a)", "relative_intensity": 52, "raman_active": true, "kinetic_energy": "Se 77%, La 23%", "motion": "stretches La–Se"}, {"frequency_cm-1": 135, "symmetry": "A1 (∥ c)", "relative_intensity": 8, "raman_active": true, "kinetic_energy": "Se 60%, La 40%", "motion": "stretches La–Se"}, {"frequency_cm-1": 135, "symmetry": "B2 (∥ b)", "relative_intensity": 0, "raman_active": true, "kinetic_energy": "Se 84%, La 16%", "motion": "bends AlSe₄ groups"}, {"frequency_cm-1": 136, "symmetry": "B2 (∥ b)", "relative_intensity": 37, "raman_active": true, "kinetic_energy": "Se 66%, La 33%", "motion": "stretches La–Se"}, {"frequency_cm-1": 136, "symmetry": "B1 (∥ a)", "relative_intensity": 0, "raman_active": true, "kinetic_energy": "Se 61%, La 39%", "motion": "stretches La–Se"}, {"frequency_cm-1": 137, "symmetry": "A2", "relative_intensity": null, "raman_active": true, "kinetic_energy": "Se 69%, La 31%", "motion": "stretches La–Se"}, {"frequency_cm-1": 142, "symmetry": "B2 (∥ b)", "relative_intensity": 38, "raman_active": true, "kinetic_energy": "Se 66%, La 31%", "motion": "stretches La–Se"}, {"frequency_cm-1": 143, "symmetry": "A1 (∥ c)", "relative_intensity": 79, "raman_active": true, "kinetic_energy": "Se 68%, La 31%", "motion": "stretches La–Se"}, {"frequency_cm-1": 143, "symmetry": "A2", "relative_intensity": null, "raman_active": true, "kinetic_energy": "Se 61%, La 38%", "motion": "stretches La–Se"}, {"frequency_cm-1": 146, "symmetry": "A1 (∥ c)", "relative_intensity": 0, "raman_active": true, "kinetic_energy": "Se 73%, La 24%", "motion": "bends AlSe₄ groups"}, {"frequency_cm-1": 149, "symmetry": "B1 (∥ a)", "relative_intensity": 12, "raman_active": true, "kinetic_energy": "La 66%, Se 33%", "motion": "stretches La–Se"}, {"frequency_cm-1": 149, "symmetry": "B2 (∥ b)", "relative_intensity": 7, "raman_active": true, "kinetic_energy": "Se 60%, La 38%", "motion": "stretches La–Se"}, {"frequency_cm-1": 152, "symmetry": "A1 (∥ c)", "relative_intensity": 3, "raman_active": true, "kinetic_energy": "La 53%, Se 47%", "motion": "stretches La–Se"}, {"frequency_cm-1": 155, "symmetry": "B2 (∥ b)", "relative_intensity": 32, "raman_active": true, "kinetic_energy": "Se 65%, La 35%", "motion": "stretches La–Se"}, {"frequency_cm-1": 156, "symmetry": "B2 (∥ b)", "relative_intensity": 6, "raman_active": true, "kinetic_energy": "Se 60%, La 40%", "motion": "stretches La–Se"}, {"frequency_cm-1": 158, "symmetry": "A2", "relative_intensity": null, "raman_active": true, "kinetic_energy": "Se 78%, La 20%", "motion": "bends AlSe₄ groups"}, {"frequency_cm-1": 162, "symmetry": "B1 (∥ a)", "relative_intensity": 58, "raman_active": true, "kinetic_energy": "Se 65%, La 34%", "motion": "stretches La–Se"}, {"frequency_cm-1": 167, "symmetry": "A1 (∥ c)", "relative_intensity": 35, "raman_active": true, "kinetic_energy": "Se 73%, La 25%", "motion": "bends AlSe₄ groups"}, {"frequency_cm-1": 173, "symmetry": "B2 (∥ b)", "relative_intensity": 10, "raman_active": true, "kinetic_energy": "Se 84%", "motion": "bends AlSe₄ groups"}, {"frequency_cm-1": 181, "symmetry": "B1 (∥ a)", "relative_intensity": 26, "raman_active": true, "kinetic_energy": "Se 76%, La 22%", "motion": "stretches La–Se"}, {"frequency_cm-1": 193, "symmetry": "A2", "relative_intensity": null, "raman_active": true, "kinetic_energy": "Se 87%", "motion": "stretches La–Se"}, {"frequency_cm-1": 196, "symmetry": "A1 (∥ c)", "relative_intensity": 6, "raman_active": true, "kinetic_energy": "Se 78%, La 21%", "motion": "stretches La–Se"}, {"frequency_cm-1": 197, "symmetry": "B2 (∥ b)", "relative_intensity": 0, "raman_active": true, "kinetic_energy": "Se 94%", "motion": "stretches La–Se"}, {"frequency_cm-1": 203, "symmetry": "A1 (∥ c)", "relative_intensity": 24, "raman_active": true, "kinetic_energy": "Se 87%", "motion": "stretches Al–Se symmetrically"}, {"frequency_cm-1": 205, "symmetry": "B2 (∥ b)", "relative_intensity": 0, "raman_active": true, "kinetic_energy": "Se 88%", "motion": "stretches La–Se"}, {"frequency_cm-1": 319, "symmetry": "B2 (∥ b)", "relative_intensity": 64, "raman_active": true, "kinetic_energy": "Al 82%, Se 18%", "motion": "stretches Al–Se antisymmetrically"}, {"frequency_cm-1": 331, "symmetry": "A1 (∥ c)", "relative_intensity": 0, "raman_active": true, "kinetic_energy": "Al 82%, Se 17%", "motion": "stretches Al–Se antisymmetrically"}, {"frequency_cm-1": 340, "symmetry": "B1 (∥ a)", "relative_intensity": 62, "raman_active": true, "kinetic_energy": "Al 82%, Se 18%", "motion": "stretches Al–Se antisymmetrically"}, {"frequency_cm-1": 351, "symmetry": "A2", "relative_intensity": null, "raman_active": true, "kinetic_energy": "Al 81%, Se 18%", "motion": "stretches Al–Se antisymmetrically"}, {"frequency_cm-1": 362, "symmetry": "A1 (∥ c)", "relative_intensity": 100, "raman_active": true, "kinetic_energy": "Al 86%", "motion": "stretches Al–Se antisymmetrically"}, {"frequency_cm-1": 372, "symmetry": "B2 (∥ b)", "relative_intensity": 0, "raman_active": true, "kinetic_energy": "Al 86%", "motion": "stretches Al–Se antisymmetrically"}]}, "structure": {"cell": {"a": 11.627, "b": 14.387, "c": 6.975}, "sites": [["La", "4a", 0, 0.1023, 0], ["La", "8b", 0.1838, 0.3998, 0.0842], ["Al", "4a", 0, 0.3016, 0.6285], ["Se", "4a", 0, 0.2821, 0.2888], ["Se", "4a", 0, 0.4577, 0.7604], ["Se", "8b", 0.1613, 0.0272, 0.2925], ["Se", "8b", 0.163, 0.2379, 0.79]], "relaxed_in": "r²SCAN+rVV10", "starting_structure": "a calculated one from the Alexandria database"}, "ground_state": {"method": "r²SCAN+rVV10", "program": "dft", "energy_above_hull_meV_per_atom": 24, "magnetic_order": "none"}, "notes_on_the_results": {"notes": ["The Born charges, as means over directions and each element's atoms, are 3.99 for La, 2.51 for Al and −2.41 for Se. A line's dipole needn't follow from the mean Born charges, since their principal values run from 2.15 to 3.14 for Al and from −3.24 to −1.88 for Se."]}, "run_times": {"this_property": ["r²SCAN+rVV10 finite-difference Γ-point phonons with their ground state (20 atoms, 32 k-points): 9.8 min on 16 vCPUs (Intel Xeon).", "r²SCAN DFPT permittivity and Born charges with their ground state (20 atoms, 32 k-points, further k-points of its own for the field's response): 35 s on 16 vCPUs (Intel Xeon).", "Together these used 2.8 vCPU-hours."]}}